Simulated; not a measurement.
{"formula": "La4MgZn2", "space_group": "R-3m", "property": "relaxed structure and formation energy", "method": {"name": "r²SCAN", "program": "dft", "known_error": "On alloys and other crystals with few anions or none in our tests, it missed measured formation enthalpies by 0.05 eV per atom and volumes by 1.5% on average. Its competing phases and elements may have used any of our builds. Put on one zero, their energies agreed within 0.13 meV per atom in nine of ten, but about one magnetic run in fifty ended in another state."}, "notes": ["The hull is built from a list of measured and predicted phases of these elements, in the same method. Most of those were relaxed by a learned potential and then loosely by DFT, which in a few left the potential's cell as it was.", "The states at the Fermi level are averaged over about 0.1 eV.", "A label such as La1 counts that element's sites, in the structure's order.", "The formation energy is relative to double hcp La, hcp Mg and hcp Zn.", "Our list of phases has no other structure of this formula, so none was compared."], "caution": "Some of these results are doubtful; see the notes after them.", "structure": {"cell": {"a": 5.306, "c": 25.51}, "sites": [["La", "6c", 0, 0, 0.1344], ["La", "6c", 0, 0, 0.3876], ["Mg", "3a", 0, 0, 0], ["Zn", "6c", 0, 0, 0.2604]], "relaxed_in": "r²SCAN", "before_relaxation": {"source": "a calculated one from the Alexandria database", "space_group": "R-3m", "cell": {"a": 5.316, "c": 25.509}, "sites": [["La", "6c", 0, 0, 0.1343], ["La", "6c", 0, 0, 0.3866], ["Mg", "3a", 0, 0, 0], ["Zn", "6c", 0, 0, 0.2597]]}}, "values": {"formation_energy_eV_per_atom": -0.159, "energy_above_hull_meV_per_atom": 76, "cohesive_energy_eV_per_atom": 3.07, "band_gap_eV": 0.0, "states_at_fermi_level_per_eV_per_atom": 1.02, "unenhanced_sommerfeld_coefficient_mJ_per_K2_per_mol_of_atoms": 2.41, "density_g_per_cm3": 5.69, "volume_Å3_per_atom": 29.61, "magnetic_order": "ferromagnetic", "kind_of_order_is_decided_in_this_method": false, "net_moment_μB_per_formula_unit": 0.39, "dimensions_of_bonding": 3, "is_polar": false, "nearest_neighbours_Å": {"La–Zn": 3.1, "La–Mg": 3.36}, "neighbours": {"La1": "4 Zn (1 at 3.21 and 3 at 3.44 Å), 1 Mg at 3.43 Å and 6 La (3 at 3.48 and 3 at 3.68 Å)", "La2": "4 Zn (3 at 3.10 and 1 at 3.24 Å), 3 Mg at 3.36 Å and 3 La at 3.68 Å", "Mg": "8 La (6 at 3.36 and 2 at 3.43 Å)", "Zn": "8 La at 3.10 to 3.44 Å"}, "shortest_distances_of_other_pairs_Å": {"Mg–Zn": 3.58}, "lowest_mixture_of_other_formulas": [{"formula": "La2MgZn", "space_group": "P4/mmm", "share_of_atoms": 0.571, "formation_energy_eV_per_atom": -0.231, "structure_is_from": "Alexandria"}, {"formula": "La2Zn", "space_group": "I4/mmm", "share_of_atoms": 0.429, "formation_energy_eV_per_atom": -0.242, "structure_is_by_analogy": true}], "energy_above_that_mixture_meV_per_atom": 76}, "notes_on_the_results": {"notes": ["DFT reaches this structure both by itself and after a learned potential has taken the relaxation's first steps. No distortion of lower symmetry was looked for, except any that an order of spins or orbitals brings, so the crystal may be unstable against one.", "The magnetic order is undecided, since the lowest states are too close to rank with confidence. DFT often gives a metal weak moments that the real one lacks, so this one's may not be real."]}, "run_times": {"relaxation_and_ground_state": ["The learned potential PET-MAD, first guess at the structure, which DFT may not use (7 atoms): 16 s on 4 vCPUs (AMD EPYC).", "r²SCAN single point, 11 runs: from 5 s (7 atoms, 196 k-points, light settings) to 71 s (7 atoms, 500 k-points, spin-polarised) on 4 vCPUs, summing to 3.6 min.", "r²SCAN relaxation (7 atoms, 196 k-points, spin-polarised, 7 steps): 42 s on 16 vCPUs (Intel Xeon).", "r²SCAN relaxation (7 atoms, 108 k-points, 4 steps): 15 s on 4 vCPUs (Intel Xeon).", "r²SCAN single point with band energies (7 atoms, 500 k-points, bands at 150 k-points, spin-polarised): 24 s on 16 vCPUs (Intel Xeon).", "Together these used 34 vCPU-minutes."]}}